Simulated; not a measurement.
{"formula": "CaY3Ir", "space_group": "P2_1/m", "property": "electric field gradients and quadrupole couplings", "method": {"name": "r²SCAN", "program": "dft", "known_error": "These runs use the DFT code's usual PAW data, as the ground state did."}, "notes": ["The gradients are for atoms at rest. Vzz is the tensor's principal value of largest size. A coupling is the size of eQVzz/h, for the isotope's tabulated quadrupole moment Q (Stone, IAEA, INDC(NDS)-0833, 2021). A site's number counts its element's sites in the structure's order.", "Spin–orbit coupling is left out, which can move the gradients at and beside Ir. In our tests it moved some heavy elements' by next to nothing, and Bi's in Bi₂Se₃ by over half.", "The gradients are those of the magnetic state, whose order, uneven filling of the orbitals or slight distortion can give a site a gradient or an asymmetry that the structure's symmetry forbids. Where it makes a site's atoms differ, the largest is given. An NQR line leaves out the hyperfine field of that order, which would split it."], "caution": "Some of these results are doubtful; see the notes after them.", "structure": {"cell": {"a": 9.066, "b": 3.763, "c": 9.27, "beta": 105.1}, "sites": [["Ca", "2e", 0.0243, 0.25, 0.1852], ["Y", "2e", 0.2, 0.25, 0.5844], ["Y", "2e", 0.3396, 0.25, 0.976], ["Y", "2e", 0.5957, 0.25, 0.6664], ["Ir", "2e", 0.5956, 0.25, 0.2357]], "relaxed_in": "r²SCAN", "starting_structure": "a calculated one from the Alexandria database"}, "values": {"sites": {"Ca": {"Vzz_1e21_V_per_m2": -1.14, "asymmetry": 0.27, "isotope": "43Ca", "quadrupole_coupling_size_MHz": 1.12, "highest_NQR_line_MHz": 0.239}, "Y1": {"Vzz_1e21_V_per_m2": 3.7, "asymmetry": 0.15}, "Y2": {"Vzz_1e21_V_per_m2": 4.03, "asymmetry": 0.68}, "Y3": {"Vzz_1e21_V_per_m2": 7.34, "asymmetry": 0.13}, "Ir": {"Vzz_1e21_V_per_m2": -24.1, "asymmetry": 0.42, "Vzz_axis": "at 81° to its shortest bond (to Y)", "isotope": "191Ir", "quadrupole_coupling_size_MHz": 475, "highest_NQR_line_MHz": 245}}}, "ground_state": {"method": "r²SCAN", "program": "dft", "energy_above_hull_meV_per_atom": 48, "magnetic_order": "ferromagnetic", "kind_of_order_is_decided_in_this_method": false}, "notes_on_the_results": {"notes": ["By Löwdin's projections in the DFT code, Ir's d orbitals hold 8.15 electrons, and dxy + dx²−y² − (dxz + dyz)/2 − dz² is +0.04, with z along the axis of Vzz. These counts move charge from anions to cations, so they compare only between sites with like neighbours, and to about 0.03 electron. A positive imbalance makes Vzz more positive, but uneven p orbitals, which aren't counted, often outweigh it.", "The gradient at Ir is less sure than the known error says.", "At Ca, Y1, Y2 and Y3, a coarser mesh of k-points may change the gradient by up to a quarter, or by 0.04 × 10²¹ V/m² where it is small.", "The remaining notes are on the crystal's structure and ground state.", "The crystal's relaxation began in space group P-1 with 10 atoms in the primitive cell, and ended within 0.03 Å of the higher symmetry of space group P2_1/m.", "DFT often gives a metal weak moments that the real one lacks, so this one's may not be real."]}, "run_times": {"this_property": ["r²SCAN single point with electric field gradients (10 atoms, 1,296 k-points, spin-polarised): 14 min on 16 vCPUs (Intel Xeon).", "r²SCAN single point with electric field gradients on a coarser k-mesh as a check (10 atoms, 630 k-points, spin-polarised): 4.5 min on 16 vCPUs (Intel Xeon).", "r²SCAN single point, 2 runs (10 atoms, 330 k-points, spin-polarised): 91 s to 2.6 min each on 16 vCPUs (Intel Xeon).", "Together these used 6.0 vCPU-hours."]}}